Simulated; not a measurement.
{"formula": "Cu2GaAlSe2S2", "space_group": "C2", "property": "Bader charges", "method": {"name": "r²SCAN, with Bader's analysis of the density", "program": "our DFT code", "known_error": "In our tests on over 100 crystals, our DFT code's and VASP's mean charges of an element differed by 0.01 e in the median, and by about 0.3 e at most, in perchlorates, where our DFT code's match a calculation with all the electrons."}, "notes": ["A Bader charge is not an oxidation state: in a salt it's usually smaller, and in an alloy it also counts how the atoms share the space.", "Our own script averages the atoms' charges, and gives any maximum of the density on a bond between two like atoms of a non-metal or metalloid to those atoms.", "The remaining notes are on the crystal's structure and ground state.", "r²SCAN puts Cu's and Ag's filled d levels too high, so such a compound's gap is typically 0.6 to 1.1 eV too narrow, and can close."], "structure": {"cell": {"a": 7.705, "b": 10.788, "c": 5.462, "beta": 135.1}, "sites": [["Cu", "2a", 0, 0, 0], ["Cu", "2b", 0, 0.2795, 0.5], ["Ga", "2a", 0, 0.5131, 0], ["Al", "2b", 0, 0.7711, 0.5], ["Se", "4c", 0.2442, 0.1417, 0.9971], ["S", "4c", 0.249, 0.8897, 0.5072]], "relaxed_in": "r²SCAN", "starting_structure": "a calculated one from the Materials Project"}, "values": {"mean_charges_e": {"Cu": 0.48, "Ga": 1.18, "Al": 2.27, "Se": -1.03, "S": -1.17}, "mean_basin_volumes_Å3": {"Cu": 14.5, "Ga": 13.5, "Al": 5.8, "Se": 29.8, "S": 26.2}}, "ground_state": {"method": "r²SCAN", "program": "our DFT code", "energy_above_hull_meV_per_atom": 30, "magnetic_order": "none"}, "run_times": {"this_property": ["Our DFT code, r²SCAN single point with Bader charges (8 atoms, 245 k-points): 28 s on 4 vCPUs (AMD EPYC)."]}}